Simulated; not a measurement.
{"formula": "SiO2", "space_group": "C222", "property": "large polarons", "method": {"name": "r²SCAN, by Fröhlich's model and Feynman's solution of it, from the band masses, the Born charges and the vibrations at Γ", "program": "dft", "known_error": "In our tests on six simple semiconductors and halides, the electrons' coupling lay within 20% of the value that follows from measurements in five (listed by Devreese, arXiv:cond-mat/0004497) and was half of it in CuCl (whose measured phonon we took from memory), and holes, edges of d or f bands and compounds of Pb, Bi or Po weren't tested."}, "notes": ["Masses are in electron masses, at the polar phonons' energy from each band edge, and α is the Fröhlich coupling. The model leaves out short-range forces, which can trap a carrier whatever its α.", "Here k is in the reciprocal vectors of the cell that is given.", "The remaining notes are on the crystal's structure and ground state.", "The gap in r²SCAN is typically 20 to 30% too narrow, by our tests."], "caution": "The crystal's structure or ground state is in some doubt; see the notes after the results.", "values": {"electron_frohlich_coupling": 2.04, "electron_polaron_binding_meV": 206, "electron_polaron_mass_m_e": 0.96, "hole_frohlich_coupling": 10.7, "hole_polaron_binding_meV": null, "hole_polaron_mass_m_e": null, "mean_longitudinal_polar_phonon_meV": 98}, "structure": {"cell": {"a": 16.459, "b": 20.191, "c": 5.041}, "sites": [["Si", "8l", 0.0927, 0.1204, 0.5584], ["Si", "8l", 0.0922, 0.2782, 0.5646], ["Si", "8l", 0.1857, 0.0756, 0.0547], ["Si", "8l", 0.1883, 0.3113, 0.066], ["O", "4e", 0.2106, 0, 0], ["O", "4h", 0, 0.0998, 0.5], ["O", "4h", 0, 0.2988, 0.5], ["O", "4k", 0.25, 0.25, 0.0344], ["O", "8l", 0.1037, 0.1994, 0.5276], ["O", "8l", 0.1135, 0.3008, 0.8631], ["O", "8l", 0.1136, 0.0984, 0.8575], ["O", "8l", 0.1535, 0.0836, 0.3556], ["O", "8l", 0.1536, 0.3152, 0.3643], ["O", "8l", 0.2348, 0.3796, 0.0033]], "relaxed_in": "r²SCAN", "starting_structure": "a calculated one from the Materials Project"}, "ground_state": {"method": "r²SCAN", "program": "dft", "energy_above_hull_meV_per_atom": 13, "magnetic_order": "none"}, "notes_on_the_results": {"notes": ["ε∞ is 1.95 and ε₀ is 3.31, and 1/ε∞ − 1/ε₀, as a mean over directions, is 0.211. The longitudinal polar modes that screen most lie between 59 and 157 meV.", "Electrons, at Γ: the conductivity mass is 0.65, and α uses ⟨√m⟩² = 0.63. Summed over the polar modes, α is 2.04, and with a mean phonon of 98 meV the length √(ħ/2mω) is 7.9 Å. The polaron is bound by 206 meV, and its mass is 0.96.", "Holes, at the zone-boundary point k = (0, 1, 0): the conductivity mass is 54, and α uses ⟨√m⟩² = 17. Summed over the polar modes, α is 10.66, and with a mean phonon of 98 meV the length √(ħ/2mω) is 1.5 Å. The polaron is bound by 1460 meV, and its mass is 8800. The polaron's binding and mass count as no value, since so strongly coupled a carrier may well trap itself and hop, which a large polaron's model doesn't describe. Many carriers would lie further from the edge than the band was followed, so the conductivity mass and the polaron's mass are rough.", "Each band within 0.12 eV of an edge is calculated out to 0.4 Å⁻¹ from it, and interpolated smoothly between the calculated directions. The conductivity mass is from the carriers' mean squared speed in those bands, by Boltzmann's weights. Their kT is set to two fifths of the phonons' energy, so that a parabolic band's current would be carried at that energy.", "For the coupling and the range of masses, a band is taken as a parabola in each direction, which understates α and the polaron's mass where it flattens further out. Where it doesn't reach the phonons' energy, the parabola is fitted where it comes nearest to that, and is rough. In the coupling, a split-off band counts by its Boltzmann factor at 300 K, or is left out if it's over 0.04 eV away and flat in some direction. A polaron's mass is the conductivity mass times the factor that Feynman's whole solution gives for the ellipsoid that best fits its band.", "The remaining notes are on the crystal's structure and ground state.", "The crystal lies 13 meV per atom above another structure of this formula, a measured one (COD 9005017) in space group P3_221."]}, "run_times": {"this_property": ["r²SCAN DFPT Γ-point phonons, permittivity and Born charges with their ground state (48 atoms, 12 k-points, further k-points of its own for the field's response): 2.4 min on 16 vCPUs (AMD EPYC).", "r²SCAN single point with band energies, 2 runs (48 atoms, 12 k-points, bands at 56 k-points): 68 s to 1.8 min each on 16 vCPUs.", "Together these used 85 vCPU-minutes."]}}